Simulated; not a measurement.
{"formula": "TiSn2O4", "space_group": "P4_2/mbc", "property": "point defect", "of": {"defect": "N on O's site", "site": ["O", "8h", 0.0979, 0.6191, 0]}, "method": {"name": "HSE06 supercell at one k-point, with the atoms held where r²SCAN left them after a search in PBEsol, and corrected for its size", "program": "VASP 6.6.1, with our DFT code for the band gap and the permittivities, and pydefect 0.10.1 for the correction", "known_error": "Only two deep acceptors' levels were checked, which were 0.06 and 0.13 eV deeper than measured; it binds localised holes less deeply than our study in r²SCAN, by up to 2 eV in the widest gaps."}, "notes": ["Only the nearest neighbours are listed, so longer bonds may be left out.", "The remaining notes are on the crystal's structure and ground state.", "The gap in r²SCAN is typically 20 to 30% too narrow, by our tests."], "caution": "Some of these results are doubtful; see the notes after them.", "values": {"host_band_gap_eV": 1.96, "stable_charges": [0, -1], "further_charges_may_be_stable": true, "transition_levels": [{"charges": "0/-1", "above_valence_band_eV": null, "below_conduction_band_eV": null}]}, "structure": {"cell": {"a": 8.535, "c": 5.922}, "sites": [["Ti", "4d", 0, 0.5, 0.25], ["Sn", "8h", 0.148, 0.1633, 0], ["O", "8g", 0.3366, 0.8366, 0.25], ["O", "8h", 0.0979, 0.6191, 0]], "relaxed_in": "r²SCAN", "starting_structure": "a calculated one from the Materials Project"}, "ground_state": {"method": "r²SCAN", "program": "our DFT code", "energy_above_hull_meV_per_atom": 23, "magnetic_order": "none"}, "notes_on_the_results": {"notes": ["Charges from +1 to −1 were calculated, in a supercell of 56 atoms whose images lie 10.4 Å apart. There, at one mean-value k-point, away from Γ, VASP relaxed nine defect structures with PBEsol, and then, with r²SCAN, the best at each charge that the defect held. A relaxation stops, often at its first step in the second functional, once it is predicted to gain under 4 meV more in the first or 8 meV in the second, and that gain is counted. One that runs out of steps may have up to 50 meV left. The size correction (after Kumagai and Oba) uses a static permittivity of 22 to over 200 by axis. Of two sites it is on the one that is lowest at a charge of −1, by 0.36 eV in PBEsol. Its other charges were started only there, and on another site its levels may differ.", "VASP then ran HSE06 on two of the defect's structures and on the perfect cell, with the atoms held. Those are the states that were stable in r²SCAN or might become so, and the hybrid hasn't tested any other charge. The valence-band top is the perfect cell's highest level, moved by r²SCAN's step from its k-point to the true top, and the gap of 2.0 eV is HSE06's by our DFT code. These values leave out spin–orbit coupling, which hardly changes the ground state's gap.", "A carrier is widely spread in the hybrid. In so small a cell its exchange with itself and the size correction then make its level too deep, so that isn't settled. In our tests such acceptors came out 0.15 to 0.35 eV deeper than measured.", "As the Fermi level rises through the gap, the defect's charge goes from 0 to −1. (0/−1) isn't settled, and came out 0.22 eV above the valence-band top and 1.73 eV below the conduction-band bottom. No positive state was found to be stable in the gap (but no starting structure put a second hole into the first one's distortion).", "Counting from the valence-band top, the study from r²SCAN's energies, in the same gap, has (0/−1) at 0.30 eV. That study's energy at a charge of 0 isn't plain r²SCAN's, whose self-interaction tends to spread a carrier. The trapped hole's energy is taken from its orbital, as calculated in the same structure without that carrier.", "At a charge of −1, it has 2 Ti at 1.93 Å and 1 Sn at 2.19 Å, where O had 2 Ti at 1.98 Å and 1 Sn at 2.20 Å. At a charge of 0, with one unpaired electron and 45% of the atoms' spin on two Sn, it has 2 Ti at 1.95 Å and 1 Sn at 2.11 Å, where O had 2 Ti at 1.98 Å and 1 Sn at 2.20 Å.", "At a charge of 0 a carrier has a wide orbital, which in so small a cell gains up to 0.15 eV too much by exchange with itself, so it may be bound that much less."]}, "run_times": {"this_property": ["Our DFT code, r²SCAN single point (28 atoms, 24 k-points): 16 s on 4 vCPUs (Intel Xeon 6975P-C).", "Our DFT code, HSE06 single point with band energies (28 atoms, 54 k-points, bands at 1 k-point): 4.2 min on 16 vCPUs (AMD EPYC).", "Our DFT code, r²SCAN single point with band energies (28 atoms, 54 k-points, bands at 4 k-points): 20 s on 4 vCPUs (AMD EPYC).", "Our DFT code, r²SCAN DFPT Γ-point phonons, permittivity and Born charges with their ground state (28 atoms, 54 k-points, further k-points of its own for the field's response): 3.7 min on 16 vCPUs (AMD EPYC).", "Our DFT code, r²SCAN DFPT Γ-point phonons with their ground state (28 atoms, 192 k-points): 12 min on 16 vCPUs (Intel Xeon).", "pydefect, finite-size charge corrections, 13 runs: 2 to 3 s each on 4 vCPUs (AMD EPYC), summing to 35 s.", "Its runs, timed or not, include those on the perfect crystal, and the semilocal search for the defect's structures."]}}